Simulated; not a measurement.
{"formula": "La4ZnSe3", "space_group": "I4/mmm", "property": "band gap", "method": {"name": "HSE06, without phonons or spin–orbit coupling", "program": "dft", "known_error": "In our tests HSE06 closed several narrow gaps, of up to 0.3 eV, and an optical one of 0.75 eV. A zero can also be false where the real crystal has a lower symmetry."}, "notes": ["The calculation keeps the crystal's symmetry, so it could miss a gap that needs orbitals or charges to order, or atoms to pair."], "values": {"band_gap_eV": 0.0}, "structure": {"cell": {"a": 6.113, "c": 12.249}, "sites": [["La", "4c", 0, 0.5, 0], ["La", "4e", 0, 0, 0.2523], ["Zn", "2a", 0, 0, 0], ["Se", "2b", 0, 0, 0.5], ["Se", "4d", 0, 0.5, 0.25]], "relaxed_in": "r²SCAN+rVV10", "starting_structure": "a calculated one from the Alexandria database"}, "ground_state": {"method": "r²SCAN+rVV10", "program": "dft", "energy_above_hull_meV_per_atom": 14, "band_gap_eV": 0.0, "magnetic_order": "none"}, "run_times": {"this_property": ["HSE06 single point with band energies (8 atoms, 75 k-points, bands at 7 k-points): 25 s on 16 vCPUs (AMD EPYC)."]}}